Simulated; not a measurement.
{"formula": "BaIr2In9", "space_group": "P6/mmm", "property": "surface energy and work function", "of": {"face": "(0 0 0 1)", "termination": "half a plane of In, with BaIr2In3 at 2.16 Å beneath it as cut"}, "method": {"name": "r²SCAN on a slab", "program": "dft", "known_error": "In our r²SCAN tests, work functions were 0.2 eV too low on average and up to 0.7 (37 faces of 16 crystals), and five elements' mean surface energies within 21% of measurement; compounds' are untested."}, "notes": ["The surface stress is rough: in our test on one face of a metal, it went from 0.8 to 1.9 N/m with the mesh and the thickness.", "The cut leaves half of one plane on each side, and a face that ends in a whole plane can have very different values.", "The cut breaks 26.1 In–In (3.18 to 3.37 Å), 8.7 Ba–In (3.87 Å), 8.7 Ir–In (2.91 Å) and 1.5 Ba–Ba (4.33 Å) bonds per nm², for the two new faces together.", "The slab is bare and stoichiometric. A learned potential (PET-OMat) chose its cut and starting positions, from which r²SCAN relaxed it. A reconstruction may have been missed, and no other thickness was tried.", "The values leave out spin–orbit coupling."], "structure": {"cell": {"a": 8.92, "c": 4.33}, "sites": [["Ba", "1a", 0, 0, 0], ["Ir", "2c", "1/3", "2/3", 0], ["In", "3f", 0.5, 0, 0], ["In", "6m", 0.2075, 0.415, 0.5]], "relaxed_in": "r²SCAN", "starting_structure": "a measured one from the Crystallography Open Database", "slab": {"atoms": 36, "thickness_A": 13.0, "surface_cell": {"a": 8.92, "b": 8.92, "gamma": 120.0}}}, "values": {"surface_energy_J_per_m2": 0.83, "work_function_eV": 3.7, "tensile_surface_stress_averaged_over_directions_N_per_m": -0.1, "outer_atoms_move_out_from_slab_middle_A": {"In": -0.49}}, "ground_state": {"method": "r²SCAN", "program": "dft", "energy_above_hull_meV_per_atom": 0, "magnetic_order": "none"}, "notes_on_the_results": {"notes": ["Another cut of this face gives 0.8 J/m², as the mean of its two sides.", "Another cut of this face gives 0.89 J/m², as the mean of its two sides."]}, "run_times": {"this_property": ["The learned potential PET-OMat, first guess at the structure, which DFT may not use (12 atoms): 11 s on 4 vCPUs (AMD EPYC).", "The learned potential PET-OMat, screening and relaxations of candidate slabs, 4 runs (at most 112 atoms): from 75 s (1 face) to 6.2 min (9 faces) on 16 vCPUs, summing to 10 min.", "r²SCAN relaxation in a fixed cell, 7 runs (cell with vacuum): from 30 s (36 atoms, 25 k-points, 5 steps) to 3.2 min (48 atoms, 25 k-points, 6 steps) on 16 vCPUs (AMD EPYC), summing to 11 min.", "r²SCAN single point, 11 runs: from 14 s (12 atoms, 735 k-points) to 2.6 min (48 atoms, 49 k-points, cell with vacuum) on 16 vCPUs (AMD EPYC), summing to 10 min.", "Together these used 8.4 vCPU-hours.", "These runs were for 7 cuts of its faces together."]}}